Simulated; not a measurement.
{"formula": "Ba2PtRhO6", "space_group": "C2/m", "property": "magnetic ground state among collinear orders", "method": {"name": "r²SCAN", "program": "dft", "known_error": "On oxides and halides that come out as metals without a U in our tests, it told rightly whether a magnet has a net moment or is an antiferromagnet in 25 of 44, and gave moments to 32 of 38 that have no magnetic order. Its competing phases and elements may have used any of our builds. Put on one zero, their energies agreed within 0.13 meV per atom in nine of ten, but about one magnetic run in fifty ended in another state."}, "notes": ["The moments are spins alone, and a site's is that within a sphere whose radius is about 0.4 of its atom's shortest bond. That holds only a third to three quarters of a 4d or 5d ion's spin.", "A label such as Rh1 counts that element's sites, in the structure's order.", "The values with spin–orbit coupling rest on a further run, with no atom moved and the spins started along c. All the others leave it out.", "Without a U, r²SCAN can turn an insulating oxide or halide with moments into a metal.", "The magnetic orders were compared without spin–orbit coupling, which is strong on Rh, and can change which is lowest.", "r²SCAN can give a metal moments that are too large, or that the real one lacks, and can choose the wrong order."], "caution": "Some of these results are doubtful; see the notes after them.", "structure": {"cell": {"a": 9.936, "b": 5.686, "c": 10.273, "beta": 106.1}, "sites": [["Ba", "4i", 0.1236, 0, 0.388], ["Ba", "4i", 0.2966, 0, 0.8618], ["Pt", "4i", 0.3953, 0, 0.224], ["Rh", "2a", 0, 0, 0], ["Rh", "2d", 0, 0.5, 0.5], ["O", "4i", 0.1791, 0, 0.1548], ["O", "4i", 0.4073, 0, 0.6524], ["O", "8j", 0.0878, 0.2487, 0.9127], ["O", "8j", 0.1241, 0.2711, 0.6321]], "relaxed_in": "r²SCAN", "starting_structure": "a calculated one from the Alexandria database"}, "values": {"magnetic_order": "ferromagnetic", "kind_of_order_is_decided_in_this_method": true, "net_moment_μB_per_formula_unit": 1.0, "magnetisation_T": 0.084, "site_moments_μB": {"Pt": 0.09, "Rh1": 0.61, "Rh2": 0.17, "O2": 0.04, "O3": 0.12, "O1": 0.06}, "spin_polarisation_at_fermi_level_percent": -96, "whole_band_gap_of_the_insulating_spin_eV": 1.04, "with_spin_orbit": {"sizes_of_spin_moments_μB": {"Rh": {"from": 0.17, "to": 0.57}}, "net_spin_moment_μB_per_formula_unit": 0.95}, "without_it_on_the_same_k_points": {"sizes_of_spin_moments_μB": {"Rh": {"from": 0.17, "to": 0.61}}, "net_spin_moment_μB_per_formula_unit": 1.0}, "list_of_orders": [{"order": "parallel spins", "energy_meV_per_magnetic_atom": 0}, {"order": "spins opposed in none of the Rh1–Rh1 pairs at 5.69 Å, none at 5.72 Å and all at 10.27 Å", "energy_meV_per_magnetic_atom": 16.5}, {"order": "spins opposed in all of the Rh1–Rh1 pairs at 5.69 Å, half at 5.72 Å and all at 10.27 Å", "energy_meV_per_magnetic_atom": 16.8}, {"order": "spins opposed in none of the Rh1–Rh1 pairs at 5.69 Å, all at 5.72 Å and none at 10.27 Å", "energy_meV_per_magnetic_atom": 18.1}]}, "ground_state": {"method": "r²SCAN", "program": "dft", "energy_above_hull_meV_per_atom": 49}, "notes_on_the_results": {"notes": ["By their coarse meshes of k-points, the list's energies can be several meV off.", "The polarisation is averaged over about 0.1 eV, and is negative since it favours the minority spin.", "The crystal's relaxation began in space group R-3m with 20 atoms in the primitive cell, and didn't keep that symmetry.", "This is the lowest state found from 30 collinear starts. The list's distances and energies, per magnetic atom, are from rougher runs with fewer k-points, on one structure close to the final one. With the two compared states relaxed and with the full k-points, the best other state (spins opposed in none of the pairs at 5.69 Å, all at 5.72 Å and none at 10.27 Å) lies 15.6 meV per magnetic atom higher. The list leaves out further states, from +26 up. The atoms that count as magnetic here are half of the Rh.", "Parallel spins gain 548 meV per magnetic atom on leaving the crystal's symmetry, under which the electrons share a degenerate level's orbitals equally. That comes from filling some of those orbitals rather than others, together with the distortion, and mostly from the filling if the atoms hardly move.", "The ground state's Fermi level lies about 0.5 eV below a gap of about 0.4 eV, with 2 holes between them for every 20 atoms. It is a half-metal, with its gap in the majority spin."]}}